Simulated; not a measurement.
{"formula": "Pd4CuAg3", "space_group": "I4/mmm", "property": "optical response and colour of a metal", "method": {"name": "r²SCAN", "program": "dft", "known_error": "In our tests on 21 metals, its reflectance near 633 nm missed the measured one by 4 percentage points in the median, but by 19 to 28 in copper, TiN and AuAl₂, and in an earlier test by 38 in VN."}, "notes": ["The spectrum is that of independent particles, without local fields or spin–orbit coupling. The free electrons' damping isn't calculated, but taken as 0.1 eV. The transitions between bands are smeared by 0.1 eV, and their lifetimes, which would smooth peaks and dips, are left out.", "A reflectance is a flat surface's at normal incidence, and the colour is that of its mirror reflection in daylight. They and ε are means over polarisations. The film is free-standing and has that mean ε, and the sunlight is AM1.5G. The sphere is far smaller than the wavelength, and a value for a range is a mean over photon energy.", "r²SCAN puts the filled d bands of Ag too high, so any transitions from them begin too low, in a true metal by some tenths of an eV.", "The lowest plasmon is taken as the first energy at which ε₁ rises through zero with an ε₂ under 2, or under 5 if that zero is sharp."], "structure": {"cell": {"a": 3.945, "c": 15.77}, "sites": [["Pd", "8g", 0, 0.5, 0.1203], ["Cu", "2a", 0, 0, 0], ["Ag", "2b", 0, 0, 0.5], ["Ag", "4e", 0, 0, 0.2499]], "relaxed_in": "r²SCAN", "starting_structure": "a calculated one from the Alexandria database"}, "values": {"unscreened_plasma_energy_of_free_electrons_eV": 6.79, "least_unscreened_plasma_energy_over_polarisations_eV": 6.43, "polarisation_of_plasmon_and_onset": "none, as they are those of the mean ε", "lowest_plasmon_eV": null, "interband_onset_eV": null, "reflectance_percent": {"450 nm": 51, "550 nm": 58, "633 nm": 61, "650 nm": 61}, "permittivity_at_633_nm": {"ε1": -7.6, "ε2": 15}, "interband_ε2": {"0.5 eV": 3.9, "0.75 eV": 13, "1 eV": 19, "1.25 eV": 19, "1.5 eV": 17, "2 eV": 14, "3 eV": 9.6, "5 eV": 4.6}, "plasmonic_quality_−ε1/ε2_at_633_nm": 0.5, "colour_CIELAB": {"L*": 81, "a*": 1, "b*": 7, "C*": 7}, "sunlight_absorbed_by_an_opaque_piece_percent": 34, "daylight_through_a_10_nm_film_percent": 32, "width_of_hyperbolic_range_eV": 0.0, "absorption_of_a_small_sphere_in_water_um2_per_um3": {"400 to 700 nm": 22, "700 to 1350 nm": 5.7}, "mean_interband_ε2_from_800_to_2500_nm": 15}, "ground_state": {"method": "r²SCAN", "program": "dft", "energy_above_hull_meV_per_atom": 38, "magnetic_order": "none"}, "notes_on_the_results": {"notes": ["The free electrons' plasma energy is 6.79 eV (7.0 across c and 6.4 along c). The mean ε₁ first rises through zero at 7.04 eV, but with an ε₂ of 2.3 that is too damped to count as a plasmon. With such a loss a zero counts only if its width is under a fifth of its energy, and this one's width is 5.72 eV. The mean ε has no plasmon up to 24 eV.", "Up to 8 eV, the mean ε₂ of the transitions between bands has a local peak of 19 at 1.1 eV. It is already over 1 at 0.3 eV, the lowest energy that is looked at, so no onset is given.", "At 633 nm, depending on the polarisation, it reflects 62% across c and 60% along c, a contrast of 2 points.", "The absorption of a small sphere of it in water has no strong, clear peak between 0.5 and 5 eV, but rises to 101 μm² per μm³ by 5 eV. The sphere's plasmon needs ε₁ near −3.5 and a small ε₂.", "From 7.00 eV to 7.09 eV, ε₁ is negative for one polarisation and positive for another. But to count as hyperbolic it has to be larger in size than ε₂ in both, and no such range is 0.05 eV wide. Within that stretch it comes nearest at 7.05 eV, where ε is 0.04 + 2.3i across c and −0.04 + 2.3i along c."]}, "run_times": {"this_property": ["r²SCAN single point with independent-particle optics (8 atoms, 512 k-points, 133 bands, k·p interpolation between the k-points): 2.1 min on 4 vCPUs (AMD EPYC)."]}}